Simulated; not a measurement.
{"fragment": "CH3N(CH3)CH2CH(O)N(CH3)CH3", "formula": "C6H15N2O", "face": "Co(0001)", "about": "Part of a network of reactions for the thermal atomic layer deposition of Co on itself. The slab was cut from the crystal at rev-vdW-DF2's lattice (a = 2.478, c = 4.003 Å), and is 6.0 Å thick, with its lowest 50% of atoms held. It's a magnet in rev-vdW-DF2, with up to 1.7 μB on an atom, and the learned potentials that proposed its structures take no spin. In rev-vdW-DF2's tests of this slab with Cl, CO and an adatom, a finer k-mesh than the energies' moved an energy of adsorption by up to 0.02 eV (1.2%), a wider cell (where the site was the same) by 0.01 eV (0.7%), and more held layers by 0.02 eV (0.9%), where the percentages are of those energies' mean size. r²SCAN+rVV10 makes the clean slab a stronger magnet than rev-vdW-DF2 does (1.80 μB an atom against 1.67), and can stand apart on it: counted from CH₄ and H₂, it puts a C atom 0.67 eV higher, against at most 0.13 on the pure metals without spin.", "method": "Plane-wave PAW DFT. rev-vdW-DF2 made the structures and vibrations, from starts that learned potentials proposed, and r²SCAN+rVV10, optB88-vdW and RPBE are single points on those structures. optB88-vdW is close kin to rev-vdW-DF2, so their agreement shows little, and RPBE has no dispersion, so it binds large fragments too weakly. A star marks what is adsorbed. Each fragment is alone in its cell on a clean face, where a film that grows is crowded and rough. Energies are electronic, with no zero-point energy unless they say so. The slab is Co64, with its lowest 32 atoms held, in a cell of 0.85 nm² by 22.5 Å, with a dipole correction. Its k-mesh is 2×2 shifted for structures and 3×3 shifted for energies, which are extrapolated from a Gaussian smearing of 0.2 eV. Each energy had a search for lower electronic states. rev-vdW-DF2's also tested for a magnet, and the other methods have spin only where it found one. Free molecules and solids were relaxed in rev-vdW-DF2 too, in cells and meshes of their own, and each method has one cutoff for them and the slab. Atoms count as bonded within 1.22 times the sum of their covalent radii plus 0.1 Å, and hollows of different stacking aren't told apart. Wavenumbers are with the slab held still, so by the reduced mass the stretch of a bond to one of its atoms is too low, by up to about half where that atom is much the lighter.", "search": "The learned potential PET-MAD relaxed 112 starts, which were made by docking it at random sites. It then tried 96 changes to the lowest. Another learned potential relaxed 144 more starts. DFT relaxed 5 of the proposed structures.", "known_errors": ["Against 9 binding energies of H, O and small molecules on Ru, Rh and Ir, derived from measurements, the mean absolute error was 0.33 eV (29% of the mean size) in rev-vdW-DF2, 0.49 (43%) in r²SCAN+rVV10, 0.33 (29%) in optB88-vdW and 0.29 (25%) in RPBE. In rev-vdW-DF2, all of them were too strong. RPBE's error is mostly that of NH₃ and two alkanes, which it binds too weakly or not at all. In rev-vdW-DF2, 7 differences between them of over 0.2 eV (0.61 on average) were 25% off, and 100% had the right sign. So rev-vdW-DF2 missed our pass mark (0.2 eV and 25%, with differences under 50% off and 85% right in sign). Trends between faces are barely tested. No measured case had a halogen, a precursor or a large ligand, or was on Mo or a compound.", "A random 75 early fragments were searched again, about three times as hard and from another seed. In rev-vdW-DF2 that found a state over 0.1 eV lower (3% of a mean formation energy) in 6 of them, by at most 0.8 eV. The larger ones among them had had about 50 to 65 starts on PET-MAD, where later ones have 112."], "first_starts_that_became_something_else_on_PET-MAD": {"CH3N(CH2)CH3* + CH3N(CH3)CHO*": 10, "CH3N(CH3)CH2C(O)N(CH3)CH3* + H*": 7, "CH3N(CH3)CH2CHO* + N(CH3)2*": 2, "CH3N(CH2)CH3* + CH3N(CH3)CO* + H*": 1, "others": 2}, "formation_energy_eV": {"reaction": "6 CH4(g) + 2 NH3(g) + H2O(g) → CH3N(CH3)CH2CH(O)N(CH3)CH3* + 8.5 H2(g)", "rev-vdW-DF2": 4.59, "r²SCAN+rVV10": 4.92, "optB88-vdW": 4.35, "RPBE": 8.16, "range": "3.81 eV, 69% of their mean size (0.57 eV without RPBE)", "signs": "agree"}, "in_rev-vdW-DF2": {"bonded": "N to 1 Co; O to 3 Co", "bonds_to_the_slab_Å": {"N5–Co(s)": [2.31], "O15–Co(s)": [1.98, 1.99, 2.02]}, "own_bonds_Å": {"C1–N5": 1.48, "N5–C6": 1.48, "N5–C10": 1.49, "C10–C13": 1.53, "C13–O15": 1.46, "C13–N16": 1.43, "N16–C17": 1.46, "N16–C21": 1.46}, "bader_charge_e": -0.54, "bader_charges_e": {"C1": 0.28, "N5": -0.93, "C6": 0.28, "C10": 0.3, "C13": 0.77, "O15": -1.06, "N16": -0.98, "C17": 0.33, "C21": 0.33}, "work_function_eV": {"clean": 5.21, "with_it": 3.62}, "d_band_centre_of_the_bonded_atoms_when_clean_eV": -1.39, "moment_of_the_cell_μB": {"clean": 106.89, "with_it": 106.82}, "largest_move_of_a_slab_atom_Å": 0.19, "wavenumbers_cm-1": "49 68 70 93 122 146 151 197 199 217 228 279 302 306 309 325 348 412 423 453 490 573 614 738 822 864 943 984 1004 1023 1034 1067 1073 1085 1121 1130 1144 1194 1216 1254 1275 1286 1337 1371 1380 1385 1397 1409 1413 1419 1421 1424 1426 1435 1438 1449 1453 2745 2801 2860 2866 2877 2939 2955 2959 2961 2964 2972 2999 3004 3006 3034", "poses_and_their_eV_above_it_on_the_structures_mesh": [["N to 1 Co; O to 3 Co", 0.0], ["N to 1 Co; O to 3 Co", 0.06], ["O to 3 Co", 0.25], ["N to 1 Co (×2); O to 1 Co", 0.36]], "structure_Å": "C1 0.00 0.00 3.01; H2 0.37 -0.96 2.62; H3 -1.04 0.12 2.66; H4 0.02 -0.02 4.12; N5 0.81 1.13 2.49; C6 0.17 2.38 2.96; H7 0.76 3.25 2.62; H8 0.11 2.39 4.07; H9 -0.84 2.46 2.54; C10 2.17 1.11 3.09; H11 2.70 1.99 2.70; H12 2.08 1.21 4.19; C13 3.00 -0.14 2.82; H14 2.44 -1.05 3.08; O15 3.23 -0.23 1.37; N16 4.20 -0.16 3.58; C17 5.14 0.93 3.40; H18 5.90 0.89 4.19; H19 4.64 1.91 3.45; H20 5.68 0.88 2.42; C21 4.88 -1.46 3.60; H22 5.62 -1.47 4.41; H23 5.40 -1.67 2.64; H24 4.14 -2.26 3.77; Co(s) 0.76 1.17 0.18; Co(s) 2.00 -1.02 0.03; Co(s) 4.56 -1.02 0.07; Co(s) 3.29 1.22 0.03"}, "run_times": ["a search for a fragment's poses with the learned potential PET-MAD (88 atoms): 1,223 s on 16 vCPUs (AMD EPYC).", "relaxations with a learned potential, and not DFT (88 atoms): 46 s on one shared H100.", "rev-vdW-DF2 relaxation of a slab, 6 runs (64 to 88 atoms): 82 to 1,034 s each on 16 vCPUs (AMD EPYC, Intel Xeon).", "rev-vdW-DF2 single point on a slab, with a search for lower electronic states, 3 runs (64 to 88 atoms): 133 to 294 s each on 16 vCPUs (AMD EPYC, Intel Xeon).", "r²SCAN+rVV10 single point on a slab, with a search for lower electronic states, 2 runs (64 to 88 atoms): 241 to 473 s each on 16 vCPUs (AMD EPYC, Intel Xeon).", "optB88-vdW single point on a slab, with a search for lower electronic states, 2 runs (64 to 88 atoms): 235 to 277 s each on 16 vCPUs (AMD EPYC, Intel Xeon).", "RPBE single point on a slab, with a search for lower electronic states, 2 runs (64 to 88 atoms): 124 to 676 s each on 16 vCPUs (AMD EPYC, Intel Xeon).", "rev-vdW-DF2 force constants of an adsorbate by finite differences in the DFT code, 4 runs (88 atoms): 806 to 1,373 s each on 16 vCPUs (AMD EPYC, Intel Xeon)."]}